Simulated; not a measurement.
{"formula": "MgZr5Ni6", "space_group": "Immm", "property": "orbital make-up of the electronic states", "method": {"name": "r²SCAN, with Löwdin's projections of the states", "program": "our DFT code", "known_error": "In our tests on 61 crystals, our DFT code and VASP agreed within 0.05 eV on a centre and 1 point on a share nine times in ten, but another choice of orbitals often changes a share by 10 to 60% of itself, and typically moves a centre by 0.1 eV, or by 0.3 for an early metal's d and 0.7 for a metal's p."}, "notes": ["Our DFT code projects the states on free atoms' orbitals, made orthogonal by Löwdin's method, and our own script averages over energy, so counts and shares are approximate.", "A shell's centre is the mean energy of the middle 80% of its filled states, over all its element's atoms, and its marks are the means around their 10% and 90% points. Its count includes its share of the bonds, so a formally empty shell has one too.", "Energies are from the Fermi level, and states are counted down to −12 eV, or −17 for Zr 4d. A shell may have gaps between its marks, so its centre is a mean and needn't be a level. Weight in a distant band can pull a mark far out, and the centre too.", "Densities of states are of both spins, and are converged to about 5%, except beside narrow peaks and in dips. Those at the Fermi level are averaged over about 0.1 eV, so beside a steep edge they take in its tail.", "The rest of the states lies in shells that aren't named, such as most elements' outer s, or in no orbital, as between the atoms. Most metals' empty p shells aren't projected on, so their neighbours' counts and shares take in part of that weight."], "values": {"filled_shells": {"Zr 4d": {"electrons_per_atom": 3.2, "centre_eV": -2.55, "lower_mark_eV": -4.3, "upper_mark_eV": -0.4}, "Ni 3d": {"electrons_per_atom": 8.8, "centre_eV": -2.23, "lower_mark_eV": -3.3, "upper_mark_eV": -1.1}}, "states_at_the_fermi_level_per_eV_per_atom": 0.8, "mean_states_per_eV_per_atom_in_ranges_from_the_fermi_level": {"−1.5 to 0 eV": 0.77, "−0.3 to 0 eV": 0.72, "0 to 0.3 eV": 0.7, "0 to 1.5 eV": 0.81}, "shares_at_the_fermi_level_percent": {"Zr 4d": 49, "Ni 3d": 32, "the rest": 19}, "states_at_the_fermi_level_per_eV_per_atom_of_its_element": {"Zr 4d": 0.94, "Ni 3d": 0.51}}, "structure": {"cell": {"a": 4.509, "b": 6.397, "c": 13.463}, "sites": [["Mg", "2a", 0, 0, 0], ["Zr", "2d", 0.5, 0, 0.5], ["Zr", "4i", 0, 0, 0.3286], ["Zr", "4j", 0.5, 0, 0.1518], ["Ni", "4h", 0, 0.2142, 0.5], ["Ni", "8l", 0, 0.2755, 0.183]], "relaxed_in": "r²SCAN", "starting_structure": "a calculated one from the Alexandria database"}, "ground_state": {"method": "r²SCAN", "program": "our DFT code", "energy_above_hull_meV_per_atom": 86, "magnetic_order": "none"}, "notes_on_the_results": {"notes": ["Within 1.5 eV of the Fermi level the density of states, per eV and atom and averaged over about 0.1 eV, is highest (1.17) at +0.55 eV. Within 1.5 eV of the Fermi level it is lowest (0.50) at +1.30 eV."]}, "run_times": {"this_property": ["Our DFT code, r²SCAN single point with density of states (12 atoms, 8×8×8 k-mesh, 15×15×15 k-mesh for the density of states): 1.8 min on 16 vCPUs (Intel Xeon)."]}}